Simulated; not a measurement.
{"formula": "K2IrCl5·H2O", "space_group": "Pnma", "property": "band gap", "method": {"name": "HSE06, without phonons or spin–orbit coupling, but for the values that name the coupling", "program": "dft", "known_error": "We have no test on such crystals, and in our tests on nine compounds of Pd, Pt or Ir without moments, none an oxide, fluoride or chloride, HSE06 missed the measured gap by 0.3 eV on average, either way."}, "notes": ["If this gap lies between the filled and the empty d levels of Ir, excitations within that shell can absorb light far below it.", "The change that spin–orbit coupling makes to the gap is from HSE06 made self-consistent with it.", "HSE06's band edges weren't searched for again with the coupling, so its gap with that may really be narrower.", "Coordinates of k are in the reciprocal axes of the conventional cell."], "caution": "The crystal's structure or ground state is in some doubt; see the notes after the results.", "structure": {"cell": {"a": 13.592, "b": 9.084, "c": 7.57}, "sites": [["K", "8d", 0.1546, 0.0019, 0.1203], ["Ir", "4c", 0.3966, 0.25, 0.1971], ["O", "4c", 0.028, 0.25, 0.4439], ["H", "8d", 0.0383, 0.1634, 0.5191], ["Cl", "4c", 0.2529, 0.25, 0.3647], ["Cl", "4c", 0.3055, 0.25, 0.9304], ["Cl", "4c", 0.4908, 0.25, 0.4589], ["Cl", "8d", 0.101, 0.0094, 0.6998]], "relaxed_in": "r²SCAN", "starting_structure": "a calculated one from the Materials Project"}, "values": {"band_gap_eV": 3.42, "gap_type": "direct", "valence_top_at": "Γ", "conduction_bottom_at": "Γ", "least_direct_gap_eV": 3.42, "band_gap_with_spin_orbit_eV": 3.24, "least_direct_gap_with_spin_orbit_eV": 3.24}, "ground_state": {"method": "r²SCAN", "program": "dft", "energy_above_hull_meV_per_atom": 0, "band_gap_eV": 2.2, "band_gap_with_spin_orbit_eV": 2.01, "magnetic_order": "none"}, "notes_on_the_results": {"notes": ["The valence bands are as high at a point near k = (0, 0, 0.42), to within 0.01 eV.", "The remaining notes are on the crystal's structure and ground state.", "The ground state's band edges weren't searched for again with spin–orbit coupling, so its gap with that may be too wide."]}, "run_times": {"this_property": ["HSE06 single point with band energies, 2 runs (44 atoms): 23 s (4 k-points, bands at 1 k-point) and 36 s (8 k-points, bands at 5 k-points) on 32 vCPUs (AMD EPYC).", "HSE06+SOC single point with band energies (44 atoms, 4 k-points, bands at 1 k-point): 1.8 min on 32 vCPUs (AMD EPYC).", "Together these used 90 vCPU-minutes."]}}